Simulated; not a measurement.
{"formula": "RbKSiOSeS", "space_group": "P-1", "property": "spin–orbit splittings at the band edges", "method": {"name": "r²SCAN with spin–orbit coupling", "program": "dft", "known_error": "In our tests on 11 semiconductors with no atom heavier than tellurium, r²SCAN's split-off energies were typically 5% under the measured ones (in Carrier and Wei, arXiv:cond-mat/0403409), while its gaps are usually too narrow, and its spin splittings have had only one test against measurement (Sakano et al., arXiv:1205.3005)."}, "notes": ["The bands, and so the gap, were made self-consistent with spin–orbit coupling, with no atom moved.", "The crystal has an inversion, which with time reversal keeps every level twofold, so no band's spins are split.", "Coordinates of k are in the reciprocal axes of the conventional cell.", "The remaining notes are on the crystal's structure and ground state.", "The gap in r²SCAN+rVV10 is typically 20 to 30% too narrow, by our tests."], "caution": "The crystal's structure or ground state is in some doubt; see the notes after the results.", "structure": {"cell": {"a": 6.803, "b": 6.975, "c": 7.003, "alpha": 83.59, "beta": 78.94, "gamma": 75.48}, "sites": [["Rb", "2i", 0.1118, 0.1839, 0.1816], ["K", "2i", 0.3625, 0.6005, 0.2986], ["Si", "2i", 0.3751, 0.0251, 0.6515], ["O", "2i", 0.3835, 0.9383, 0.4315], ["Se", "2i", 0.1494, 0.3152, 0.6828], ["S", "2i", 0.3669, 0.8086, 0.8766]], "relaxed_in": "r²SCAN+rVV10", "starting_structure": "a calculated one from the Open Quantum Materials Database"}, "values": {"r²SCAN_gap_without_the_coupling_eV": 3.6, "r²SCAN_gap_with_the_coupling_eV": 3.58, "valence_top_at": "zone-boundary point k = (0, 0.5, 0)", "conduction_bottom_at": "Γ", "valence_spin_splitting_meV": 0, "valence_spin_splitting_coefficient_α_eV_Å": 0, "conduction_spin_splitting_meV": 0, "conduction_spin_splitting_coefficient_α_eV_Å": 0}, "ground_state": {"method": "r²SCAN+rVV10", "program": "dft", "energy_above_hull_meV_per_atom": 35, "magnetic_order": "none"}, "notes_on_the_results": {"notes": ["Without the coupling, neither edge is a threefold level that lies clear of the other bands, so no split-off energy is given.", "The remaining notes are on the crystal's structure and ground state.", "The crystal's relaxation moved far from the starting structure."]}, "run_times": {"this_property": ["r²SCAN single point (12 atoms, 36 k-points): 13 s on 4 vCPUs (Intel Xeon).", "r²SCAN single point (12 atoms, 140 k-points): 13 s on 16 vCPUs (Intel Xeon).", "r²SCAN single point with band energies (12 atoms, 36 k-points, bands at 125 k-points): 8 s on 16 vCPUs (Intel Xeon).", "r²SCAN single point with band energies, 2 runs (12 atoms, 36 k-points): 19 s (bands at 15 k-points) and 25 s (bands at 29 k-points) on 4 vCPUs (Intel Xeon).", "r²SCAN+SOC single point with band energies (12 atoms, 36 k-points, with a search for the band edges over many further k-points): 10 s on 16 vCPUs (Intel Xeon).", "Together these used 12 vCPU-minutes."]}}